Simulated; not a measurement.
{"formula": "CdInGaTeSe3", "space_group": "P1", "property": "relaxed structure and formation energy", "method": {"name": "r²SCAN+rVV10", "program": "dft"}, "notes": ["A learned potential took the relaxation's first steps, and DFT finished it. No distortion of lower symmetry was looked for, except any that an order of spins or orbitals brings, so the crystal may be unstable against one.", "The values with spin–orbit coupling rest on a further run, with no atom moved. All the others leave it out.", "The hull is built from a list of measured and predicted phases of these elements, in the same method. Most of those were relaxed by a learned potential and then loosely by DFT, which in a few left the potential's cell as it was.", "A label such as Se1 counts that element's sites, in the structure's order.", "Our list of phases has no other structure of this formula, so none was compared.", "The gap in r²SCAN+rVV10 is typically 20 to 30% too narrow, by our tests.", "With spin–orbit coupling a gap in r²SCAN+rVV10 is usually too narrow, so it needn't be nearer the real one than the gap without."], "values": {"formation_energy_eV_per_atom": -0.646, "energy_above_hull_meV_per_atom": 18, "cohesive_energy_eV_per_atom": 3.16, "band_gap_eV": 1.55, "gap_is_direct": true, "least_direct_gap_eV": 1.55, "density_g_per_cm3": 5.4, "volume_Å3_per_atom": 29.04, "magnetic_order": "none", "formation_energy_with_spin_orbit_eV_per_atom": -0.643, "band_gap_with_spin_orbit_eV": 1.42, "least_direct_gap_with_spin_orbit_eV": 1.42, "dimensions_of_bonding": 3, "is_polar": true, "nearest_neighbours_Å": {"Ga–Se": 2.42, "In–Se": 2.6, "Ga–Te": 2.62, "Cd–Se": 2.65}, "neighbours": {"Cd": "3 Se (1 at 2.65 and 2 at 2.66 Å) and 1 Te at 2.81 Å [CdSe₃Te tetrahedron, angles 106 to 115°]", "In": "3 Se (1 at 2.60 and 2 at 2.61 Å) and 1 Te at 2.77 Å [InSe₃Te tetrahedron, angles 105 to 114°]", "Ga": "3 Se (2 at 2.42 and 1 at 2.43 Å) and 1 Te at 2.62 Å [GaSe₃Te tetrahedron, angles 102 to 123°]", "Te": "1 Ga at 2.62 Å, 1 In at 2.77 Å and 1 Cd at 2.81 Å", "Se1, Se2 and Se3": "1 Ga at 2.42 to 2.43 Å, 1 In at 2.60 to 2.61 Å and 1 Cd at 2.65 to 2.66 Å"}, "lowest_mixture_of_other_formulas": [{"formula": "CdGa2Se4", "space_group": "I-4", "share_of_atoms": 0.5, "formation_energy_eV_per_atom": -0.733, "structure_is_from": "the Materials Project"}, {"formula": "CdIn2Se4", "space_group": "I-4", "share_of_atoms": 0.25, "formation_energy_eV_per_atom": -0.714, "structure_is_from": "the Materials Project"}, {"formula": "CdIn2Te4", "space_group": "I-4", "share_of_atoms": 0.25, "formation_energy_eV_per_atom": -0.474, "structure_is_from": "the Materials Project"}], "energy_above_that_mixture_meV_per_atom": 18}, "structure": {"cell": {"a": 5.999, "b": 6.054, "c": 6.944, "alpha": 114.28, "beta": 114.47, "gamma": 91.46}, "sites": [["Cd", "1a", 0, 0, 0], ["In", "1a", 0.5171, 0.4882, 0.0036], ["Ga", "1a", 0.7743, 0.259, 0.5131], ["Te", "1a", 0.3963, 0.8768, 0.3032], ["Se", "1a", 0.1232, 0.1135, 0.721], ["Se", "1a", 0.6201, 0.5972, 0.7195], ["Se", "1a", 0.9061, 0.3948, 0.286]], "relaxed_in": "r²SCAN+rVV10", "before_relaxation": {"source": "a calculated one from the Open Quantum Materials Database", "space_group": "P1", "cell": {"a": 6.082, "b": 6.115, "c": 7.05, "alpha": 114.14, "beta": 114.39, "gamma": 91.32}, "sites": [["Cd", "1a", 0, 0, 0], ["In", "1a", 0.5143, 0.4871, 0.0008], ["Ga", "1a", 0.7726, 0.2596, 0.5125], ["Te", "1a", 0.3957, 0.8768, 0.3018], ["Se", "1a", 0.122, 0.113, 0.7191], ["Se", "1a", 0.619, 0.5991, 0.7187], ["Se", "1a", 0.903, 0.3941, 0.2833]]}}, "notes_on_the_results": {"notes": ["Through its 1 Te and 3 Se, Cd shares corners with 4 In and 4 Ga. Through its 1 Te and 3 Se, In shares corners with 4 Cd and 4 Ga. Through its 1 Te and 3 Se, Ga shares corners with 4 Cd and 4 In.", "The formation energy is relative to hcp Cd, fcc In, α-Ga, trigonal Te and trigonal Se.", "No moments survive from a start with parallel spins.", "The band gap is direct, at Γ."], "on_the_method": {"known_error": "On compounds with a large volume per atom in our tests, it missed measured formation enthalpies by 0.06 eV per atom and volumes by 1.7% on average. Its competing phases and elements may have used any of our builds. Put on one zero, their energies agreed within 0.13 meV per atom in nine of ten, but about one magnetic run in fifty ended in another state."}}, "run_times": {"relaxation_and_ground_state": ["The learned potential PET-MAD, first guess at the structure, which DFT may not use (7 atoms): 10 s on 4 vCPUs (Intel Xeon).", "r²SCAN+rVV10 single point, 2 runs (7 atoms): 20 s (36 k-points) and 31 s (48 k-points, spin-polarised) on 4 vCPUs (Intel Xeon).", "r²SCAN+rVV10 single point (7 atoms, 216 k-points): 9 s on 16 vCPUs (AMD EPYC).", "r²SCAN+rVV10 relaxation (7 atoms, 48 k-points, 7 steps): 14 s on 16 vCPUs (Intel Xeon).", "r²SCAN+rVV10 single point with band energies (7 atoms, 4×4×4 k-mesh, bands at 196 k-points): 18 s on 16 vCPUs (Intel Xeon).", "r²SCAN+rVV10 single point with band energies (7 atoms, 4×4×4 k-mesh, bands at 7 k-points): 25 s on 4 vCPUs (Intel Xeon).", "r²SCAN+rVV10+SOC single point with band energies, 2 runs (7 atoms, 36 k-points): 14 s (with a search for the band edges over many further k-points) and 16 s (bands at 11 k-points) on 16 vCPUs.", "Together these used 25 vCPU-minutes."]}}